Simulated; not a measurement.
{"formula": "TiAl", "space_group": "P4/mmm", "property": "relaxed structure and ground state", "method": {"name": "BEEF-vdW", "program": "VASP 6.6.1", "in_general": "The crystal is relaxed with density functional theory in VASP, a plane-wave PAW code, using BEEF-vdW, a nonlocal van der Waals functional that was trained on molecules, solids and surfaces, with spin. DFT starts from a learned potential's guess (PET-MAD or PET-OMat) where that lies near the starting structure, and from the starting structure too where the guess goes far. A few collinear magnetic orders are tried wherever a moment survives, and the relaxation keeps the starting symmetry unless such an order lowers it. All this is at 0 K, for perfectly ordered crystals, without zero-point energy, spin–orbit coupling or a Hubbard U. VASP gives the energies, forces and stresses, and our own optimiser moves the atoms and the cell, with the stress corrected for the finite cutoff."}, "values": {"volume_Å3_per_atom": 16.18, "density_g_per_cm3": 3.84, "formation_energy_eV_per_atom": -0.415, "band_gap_eV": 0.0, "magnetic_order": "none"}, "structure": {"cell": {"a": 2.819, "c": 4.071}, "sites": [["Ti", "1a", 0, 0, 0], ["Al", "1d", 0.5, 0.5, 0.5]], "relaxed_in": "BEEF-vdW", "starting_structure": "a calculated one from the Materials Project", "before_relaxation": {"space_group": "P4/mmm", "cell": {"a": 2.811, "c": 4.066}, "sites": [["Ti", "1a", 0, 0, 0], ["Al", "1d", 0.5, 0.5, 0.5]]}}, "notes_on_the_results": {"notes": ["Relaxed TiAl: space group P4/mmm, 2 atoms in the primitive cell, 16.18 Å³ per atom, 3.84 g/cm³", "Neighbours: Ti has 4 Ti at 2.82 Å and 8 Al at 2.85 Å [cuboctahedron]. Al has 4 Al at 2.82 Å and 8 Ti at 2.85 Å [cuboctahedron].", "Formation energy: −0.415 eV per atom, from hcp Ti (space group P6_3/mmc) and fcc Al (space group Fm-3m).", "Magnetism: no moments. No lower state came from starting with parallel or opposed spins.", "Band gap (BEEF-vdW): none, so it is a metal. The density of states at the Fermi level, averaged over about 0.1 eV, is 0.90 per eV per atom."]}, "run_times": {"this_calculation": ["VASP, BEEF-vdW single point, 9 runs (light settings): from 10 s (2 atoms, 1,210 k-points) to 57 s (4 atoms, 600 k-points, spin-polarised) on 16 vCPUs, summing to 4.3 min.", "The learned potential PET-OMat, finite-difference Hessian to precondition DFT's relaxation, 2 runs (2 atoms): 9 to 12 s each on 4 vCPUs (AMD EPYC).", "VASP, BEEF-vdW relaxation, 2 runs (2 atoms, 4 steps): 51 s (1,372 k-points) and 78 s (3,388 k-points) on 16 vCPUs (AMD EPYC).", "VASP, BEEF-vdW single point with band energies (2 atoms, 1,372 k-points, bands at 298 k-points): 32 s on 16 vCPUs (AMD EPYC).", "Together these used 1.9 vCPU-hours."]}}